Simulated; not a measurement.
{"formula": "YHfNi10", "space_group": "Pmmm", "property": "plasma frequency and Fermi velocity", "method": {"name": "r²SCAN", "program": "The DFT code and BoltzTraP2 26.3.1", "known_error": "In our tests on 28 metals, its plasma frequencies missed the measured ones by 13% in the median and were mostly too high, most of all in the magnets Fe and FeSn, at 1.7 and 2.6 times the measured."}, "notes": ["BoltzTraP2 interpolated the bands from 1500 irreducible k-points. The sums over the Fermi surface are at 300 K, without spin–orbit coupling. The plasma frequency is Drude's, unscreened. All electrons are taken to have one mean free path λ, which isn't calculated. Correlations that make electrons heavier are left out.", "These are the figures of the magnetic order that is given, and can change much with that order."], "caution": "The crystal's structure or ground state is in some doubt; see the notes after the results.", "values": {"plasma_frequency_eV": 3.88, "rms_fermi_velocity_1e5_m_per_s": 3.27, "resistivity_times_mean_free_path_1e-16_ohm_m2": 12.3, "lowest_plasma_frequency_eV": 3.44, "highest_plasma_frequency_eV": 4.27, "resistivity_times_mean_free_path_along_best_axis_1e-16_ohm_m2": 10.2, "resistivity_times_mean_free_path_along_worst_axis_1e-16_ohm_m2": 15.1, "spin_polarisation_of_current_percent": 13}, "structure": {"cell": {"a": 3.914, "b": 4.755, "c": 8.252}, "sites": [["Y", "1a", 0, 0, 0], ["Hf", "1g", 0, 0.5, 0.5], ["Ni", "1d", 0.5, 0, 0.5], ["Ni", "1f", 0.5, 0.5, 0], ["Ni", "2q", 0, 0, 0.3406], ["Ni", "2r", 0, 0.5, 0.1764], ["Ni", "4v", 0.5, 0.2543, 0.2572]], "relaxed_in": "r²SCAN", "starting_structure": "a calculated one from the Alexandria database"}, "ground_state": {"method": "r²SCAN", "program": "dft", "energy_above_hull_meV_per_atom": 34, "magnetic_order": "ferromagnetic"}, "notes_on_the_results": {"notes": ["The plasma frequency is 4.27 eV along a, 3.90 along b and 3.44 along c, with a root mean square of 3.88.", "The resistivity times λ is 10.2 × 10⁻¹⁶ Ω m² along a, 12.4 along b and 15.1 along c, with a harmonic mean of 12.3.", "The mean plasma frequency is 2.92 eV for the majority spin and 2.57 eV for the minority spin, which add in squares. In these sums the two spins have 0.19 and 0.50 states per eV and atom, with root-mean-square velocities of 4.72 and 2.53 × 10⁵ m/s. With one relaxation time, the current's spin polarisation is 13%, in favour of the majority spin.", "The remaining notes are on the crystal's structure and ground state.", "DFT often gives a metal weak moments that the real one lacks, so this one's may not be real."]}, "run_times": {"this_property": ["r²SCAN single point with band energies, 12 runs (12 atoms, 576 k-points, spin-polarised): from 27 s (bands at 300 k-points) to 57 s (bands at 320 k-points) on 16 vCPUs, summing to 8.2 min.", "BoltzTraP2, band interpolation and Boltzmann transport, 4 runs (12 atoms): from 7 s (23 bands, 92 irreducible k-points) to 17 s (24 bands, 1,500 irreducible k-points) on 4 vCPUs (Intel Xeon), summing to 39 s.", "Together these used 2.2 vCPU-hours."]}}